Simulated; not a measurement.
{"step": "CO* → C* + O*", "covered_by": "CO*, 4 in the cell, or 3.4 a nm²", "face": "CoSi(100)", "about": "Part of a network of reactions for the thermal atomic layer deposition of CoSi on itself. The slab was cut from the crystal at rev-vdW-DF2's lattice (a = 4.419 Å), and is 7.5 Å thick, with its lowest 50% of atoms held and Co and Si outermost. In rev-vdW-DF2 it had the lowest surface energy, by only 1 to 3%, of 29 endings of 6 low-index faces that aren't polar, each in its smallest cell, at chemical potentials midway between those of the film's equilibria with its two neighbouring solids. In rev-vdW-DF2's tests of this slab with Cl, CO and an adatom, a finer k-mesh than the energies' moved an energy of adsorption by up to 0.008 eV (0.5%), a wider cell (where the site was the same) by 0.005 eV (0.3%), and more held layers by 0.01 eV (0.7%), where the percentages are of those energies' mean size. The clean slab has no moment in rev-vdW-DF2, but r²SCAN+rVV10 has a magnetic state that is 20 meV an atom lower, which isn't used.", "method": "Plane-wave PAW DFT in our DFT code. rev-vdW-DF2 made the structures and vibrations, from starts that learned potentials proposed, and r²SCAN+rVV10, optB88-vdW and RPBE are single points on those structures. optB88-vdW is close kin to rev-vdW-DF2, so their agreement shows little. RPBE has no dispersion, so it binds large fragments too weakly, to the slab and to each other. A star marks what is adsorbed. Energies are electronic, with no zero-point energy unless they say so. PET-MAD ran with D3 dispersion. The slab is Co48Si48, with its lowest 48 atoms held, in a cell of 1.17 nm² by 22.5 Å, with a dipole correction. Its k-mesh is 2×2 shifted for structures and 3×3 for energies, which are extrapolated from a Gaussian smearing of 0.2 eV. Each energy had a search for lower electronic states. rev-vdW-DF2's also tested for a magnet, and the other methods have spin only where it found one. In a bond or a structure the slab's atoms are marked (s) and the layer's (l), and z is from the slab's highest atom under the layer alone. Atoms count as bonded within 1.22 times the sum of their covalent radii plus 0.1 Å, and hollows of different stacking aren't told apart. Wavenumbers are with the slab held still, so by the reduced mass the stretch of a bond to one of its atoms is too low, by up to about half where that atom is much the lighter. The layer is held still too, so the stretch of a heavy atom's bond to one of its light atoms can be several times too low. The layer's copies are spectators, and whatever the equation names is added to them. Every structure has that same count, which stay whole on the slab but are arranged anew, and its energy is taken against the layer alone, as its own search arranged it, which needn't be the lowest way. What is added can squeeze the spectators into the rest of a small cell, which can cost more than on a wide face at this coverage. Only a metal atom that is added, bare or in a complex, may bond to spectators, and not if one of its ligands is their like. Any other bond to one counts as another species, and so as another step. Whether such a layer would form, or last at a process's temperature, isn't tested here. Each reactant and product is at its lowest found, in a cell of its own with the whole layer.", "the_layer_alone_in_rev-vdW-DF2": {"copies_by_their_bonds": {"C to 1 Co": 4}}, "search": "The learned potential PET-MAD began 18 scans and 40 guesses with the bonds half made, tried tops in 64 further arrangements of the spectators, and refined the lowest. DFT tried 3 of its lowest paths, and a lower one may exist. Moves between sites, of the spectators too, are taken to be faster than the step.", "known_errors": ["Against 15 barriers of small molecules on Ru, Rh, Ir and NiAl, derived from measurements (three are those of functionals that match molecular beams, one of them RPBE), the mean absolute error was 0.41 eV (46% of the mean size) in rev-vdW-DF2, 0.50 (55%) in r²SCAN+rVV10, 0.35 (39%) in optB88-vdW and 0.16 (18%) in RPBE. On average rev-vdW-DF2 put the 7 from the gas 0.56 eV (77%) too low, the 5 splittings on the surface 0.29 eV (31%) too low and the 3 recombinations 0.28 eV (22%) too high. In rev-vdW-DF2, 29 differences between them of over 0.2 eV (0.87 on average) were 58% off, and 86% had the right sign. So rev-vdW-DF2 missed our pass mark (0.2 eV and 25%, with differences under 50% off and 85% right in sign). RPBE met it. Trends between faces are barely tested. No measured case had a halogen, a precursor or a large ligand, or was on Mo or a silicide.", "That check is of clean faces. Among spectators only two values were checked, water's binding among O on Ru and CO's barrier to burning among O on Rh (with 0.44 of a layer, against the measured 0.5), and the mean absolute error was 0.18 eV (20% of the mean size) in rev-vdW-DF2, 0.33 (37%) in r²SCAN+rVV10, 0.18 (21%) in optB88-vdW and 0.27 (30%) in RPBE. These are too few for a pass.", "A lower arrangement may exist. A fragment that is no step's reactant has seldom had such a start.", "Of 161 random states and tops on covered faces, a search twice as long from another seed found one lower by over 0.1 eV for 29 (18%), by 1.12 eV at most, and only a higher one for 25. It found one for 1 of the 2 that had none.", "In 14 random cases with no spin in the narrower cells, VASP's r²SCAN+rVV10 gave the saddles' heights over their two ends within 0.008 eV of this program's on average (1.0% of their mean size), and 0.04 eV at worst."], "outcome": "The top is a saddle that was converged on DFT's forces, with a negative curvature along its mode. DFT relaxations from its two sides gave the structures before and after it. Those could stop at 0.05 eV/Å, so either may be a shelf and no true minimum.", "top_above_the_reactants_eV": {"covered": {"rev-vdW-DF2": 2.67, "r²SCAN+rVV10": 2.77, "optB88-vdW": 2.74, "RPBE": 2.98, "range": "0.31 eV, 11% of their mean size (0.10 eV without RPBE)"}, "clean": {"rev-vdW-DF2": 2.74, "r²SCAN+rVV10": 2.84, "optB88-vdW": 2.79, "RPBE": 3.03}}, "top_above_the_free_molecule_eV": {"covered": {"rev-vdW-DF2": 0.57, "r²SCAN+rVV10": 0.48, "optB88-vdW": 0.67, "RPBE": 1.26, "range": "0.78 eV, 105% of their mean size (0.19 eV without RPBE)", "signs": "agree"}, "clean": {"rev-vdW-DF2": 0.65, "r²SCAN+rVV10": 0.58, "optB88-vdW": 0.74, "RPBE": 1.31}}, "top_above_the_products_eV": {"covered": {"rev-vdW-DF2": 1.27, "r²SCAN+rVV10": 1.32, "optB88-vdW": 1.41, "RPBE": 1.09, "range": "0.32 eV, 25% of their mean size (0.14 eV without RPBE)"}, "clean": {"rev-vdW-DF2": 1.29, "r²SCAN+rVV10": 1.33, "optB88-vdW": 1.43, "RPBE": 0.99}}, "reaction_energy_eV": {"covered": {"rev-vdW-DF2": 1.41, "r²SCAN+rVV10": 1.45, "optB88-vdW": 1.34, "RPBE": 1.89, "range": "0.55 eV, 36% of their mean size (0.11 eV without RPBE)", "signs": "agree"}, "clean": {"rev-vdW-DF2": 1.45, "r²SCAN+rVV10": 1.52, "optB88-vdW": 1.36, "RPBE": 2.04}}, "rise_of_the_top_from_the_clean_face_eV": {"rev-vdW-DF2": -0.08, "r²SCAN+rVV10": -0.09, "optB88-vdW": -0.08, "RPBE": -0.05, "range": "0.04 eV, of values near zero (0.01 eV without RPBE)", "signs": "agree"}, "rates": {"about": "By transition-state theory, at kT/h over the highest in free energy of the top and the two sides, with no tunnelling, diffusion or count of equivalent paths. Where two fragments meet, a constant is per site, and is to be multiplied by both coverages. The adsorbate's atoms vibrate harmonically on a rigid slab, with imaginary modes and those under 50 cm⁻¹ raised to that, which understates the entropy of what is loosely bound. They leave out the layer's own vibrations and the entropy of its arrangements.", "°C": [200, 300, 400], "forward": {"rev-vdW-DF2_zero_point_change_to_the_top_eV": -0.07, "rev-vdW-DF2_prefactor_over_the_top_at_300_°C_per_s": "6.2e+11", "log10_rate_constant_per_s": {"rev-vdW-DF2": [-15.9, -11.0, -7.6], "r²SCAN+rVV10": [-16.9, -11.9, -8.3], "optB88-vdW": [-16.6, -11.7, -8.2], "RPBE": [-19.1, -13.7, -9.9], "range": [3.2, 2.7, 2.3], "range_without_RPBE": [1.0, 0.9, 0.7]}}, "backward": {"rev-vdW-DF2_zero_point_change_to_the_top_eV": -0.05, "rev-vdW-DF2_prefactor_over_the_top_at_300_°C_per_s": "7.3e+12", "log10_rate_constant_per_s": {"rev-vdW-DF2": [-0.2, 2.1, 3.8], "r²SCAN+rVV10": [-0.8, 1.6, 3.4], "optB88-vdW": [-1.7, 0.9, 2.7], "RPBE": [1.7, 3.7, 5.1], "range": [3.4, 2.8, 2.4], "range_without_RPBE": [1.5, 1.2, 1.1]}}, "from_the_gas": {"about": "Of an ideal gas that is trapped at every collision, and then either leaves or takes this step, on 15 sites a nm². It assumes a free way to where the path begins, which may be a ready hole in the layer, so the real chance may be orders of magnitude lower.", "collisions_per_site_and_s_at_10_Pa": [15000.0, 14000.0, 13000.0], "log10_chance_per_collision_if_the_way_in_is_free": {"rev-vdW-DF2": [-10.0, -8.9, -8.1], "r²SCAN+rVV10": [-9.1, -8.2, -7.5], "optB88-vdW": [-11.1, -9.8, -8.9], "RPBE": [-17.4, -15.0, -13.3], "range": [8.3, 6.8, 5.8], "range_without_RPBE": [2.0, 1.6, 1.4]}}}, "in_rev-vdW-DF2": {"apart": {"CO*": "C to 1 Co", "C*": "C to 3 Co and 2 Si", "O*": "O to 1 Co and 1 Si"}, "along_the_path": {"before": {"eV_against_the_top_on_the_structures_mesh": -2.7, "parting_C1–O2_Å": 1.15, "bonded": "C to 1 Co"}, "top": {"eV_against_the_top_on_the_structures_mesh": 0.0, "parting_C1–O2_Å": 1.87, "bonded": "C to 2 Co and 1 Si; O to 1 Co and 1 Si"}, "after": {"eV_against_the_top_on_the_structures_mesh": -0.62, "parting_C1–O2_Å": 2.9, "bonded": "C to 2 Co and 2 Si; O to 1 Co and 1 Si"}}, "at_the_top": {"bonds_to_the_slab_Å": {"C1–Co(s)": [1.81, 1.82], "C1–Si(s)": [2.13], "O2–Si(s)": [1.7], "O2–Co(s)": [2.05]}, "bader_charge_e": -1.78, "bader_charges_e": {"C1": -0.61, "O2": -1.16}, "work_function_eV": {"the_layer_alone": 5.53, "with_it": 5.67}, "moment_of_the_cell_μB": 0.49, "wavenumbers_cm-1": "380i 264 285 470 576 621", "to_the_nearest_spectators_Å": ["C1–C(l) 3.66", "O2–C(l) 3.72", "C1–C(l) 5.85"], "structure_Å": "C1 0.00 0.00 0.49; O2 1.23 1.27 1.12; Co(s) 0.80 -0.79 -0.94; Si(s) -0.38 1.58 -0.89; Co(s) -1.72 -0.12 -0.06; Si(s) 2.36 0.75 -0.04; Co(s) 1.22 2.96 -0.03; C(l) 1.44 -3.12 1.74; C(l) 4.63 -0.09 1.76; C(l) -4.81 3.08 1.75"}}, "doubts": ["Some of these results are doubtful; see the notes after them."], "notes_on_the_results": {"doubts": ["C*, with the layer, moves an atom of the slab by about 0.93 Å, so it doesn't simply lie on the face as that was cut.", "C* on the clean face moves an atom of the slab by 0.83 Å, so it doesn't simply lie on the face as that was cut.", "O* has a moment, but r²SCAN+rVV10 would make the whole slab a magnet. So that method ran without spin, and its energy includes rev-vdW-DF2's change with spin, of -0.01 eV.", "The top has a moment, but r²SCAN+rVV10 would make the whole slab a magnet. So that method ran without spin, and its energy includes rev-vdW-DF2's change with spin, of -0.01 eV.", "The clean face's top has a moment, but r²SCAN+rVV10 would make the whole slab a magnet. So that method ran without spin, and its energy includes rev-vdW-DF2's change with spin, of -0.00 eV."]}, "run_times": ["a search for a fragment's layers with the learned potential PET-MAD (132 atoms): 5,881 s on 16 vCPUs (AMD EPYC).", "anneals by molecular dynamics, and relaxations with a learned potential, and not DFT (104 atoms): 109 s on one shared H100.", "relaxations with a learned potential, and not DFT (104 atoms): 1 s on one shared H100.", "rev-vdW-DF2 relaxation of a slab in our DFT code, 5 runs (104 atoms): 89 to 282 s each on 16 vCPUs (AMD EPYC).", "rev-vdW-DF2 single point on a slab in our DFT code, with a search for lower electronic states, 5 runs (104 to 106 atoms): 27 to 1,354 s each on 16 vCPUs (AMD EPYC, Intel Xeon).", "a search for a fragment's poses with the learned potential PET-MAD (98 atoms): 271 s on 16 vCPUs (AMD EPYC).", "a search for a step's saddles with the learned potential PET-MAD, 2 runs (98 to 106 atoms): 1,142 to 2,460 s each on 16 vCPUs (AMD EPYC).", "a search for a fragment's poses among spectators with the learned potential PET-MAD (106 atoms): 376 s on 16 vCPUs (AMD EPYC).", "rev-vdW-DF2 search for a saddle and its ends in our DFT code, with the learned potential PET-MAD choosing the steps (106 atoms): 1,154 s on 16 vCPUs (AMD EPYC).", "r²SCAN+rVV10 single point on a slab in our DFT code, with a search for lower electronic states, 2 runs (104 to 106 atoms): 168 to 194 s each on 16 vCPUs (AMD EPYC).", "optB88-vdW single point on a slab in our DFT code, with a search for lower electronic states (104 atoms): 94 s on 16 vCPUs (Intel Xeon).", "RPBE single point on a slab in our DFT code, with a search for lower electronic states (104 atoms): 46 s on 16 vCPUs (AMD EPYC).", "optB88-vdW single point on a slab in our DFT code, with a search for lower electronic states (106 atoms): 1,475 s on 32 vCPUs (Intel Xeon).", "RPBE single point on a slab in our DFT code, with a search for lower electronic states (106 atoms): 976 s on 32 vCPUs (Intel Xeon).", "rev-vdW-DF2 force constants of an adsorbate by finite differences in our DFT code (106 atoms): 215 s on 16 vCPUs (AMD EPYC)."]}